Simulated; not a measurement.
{"formula": "MgZn3Se4", "space_group": "I-42m", "property": "Seebeck coefficient against doping and temperature", "of": {"carriers": "holes"}, "method": {"name": "Boltzmann equation at a constant relaxation time, on r²SCAN's bands with spin–orbit coupling", "program": "The DFT code and BoltzTraP2 26.3.1"}, "notes": ["BoltzTraP2 interpolated the bands from 108 k-points that symmetry leaves distinct, and misses further points near the edges by about 1 meV.", "Each mass is that of one parabolic band with as many holes and the same conductivity or Seebeck coefficient.", "The values without an axis are for grains of all orientations side by side.", "While one sign of carrier conducts, the coefficient depends on how the relaxation time changes with energy, and not on its length. The second set of values has scattering in proportion to the density of states, which in doped crystals missed measurements by more, nearly always falling short, and sometimes had the wrong sign.", "Doping only moves the Fermi level in the static crystal's bands, which is crude at 10²¹ per cm³. Phonon drag and polarons are left out, and whether the crystal can be so doped or so heated isn't calculated.", "The remaining notes are on the crystal's structure and ground state.", "The gap in r²SCAN is typically 20 to 30% too narrow, by our tests."], "caution": "Some of these results are doubtful; see the notes after them.", "structure": {"cell": {"a": 5.739, "c": 11.464}, "sites": [["Mg", "2a", 0, 0, 0], ["Zn", "2b", 0, 0, 0.5], ["Zn", "4d", 0, 0.5, 0.25], ["Se", "8i", 0.2422, 0.2422, 0.3718]], "relaxed_in": "r²SCAN", "starting_structure": "a calculated one from the Alexandria database"}, "values": {"net_doping_per_cm3": [1e+18, 1e+19, 1e+20, 1e+21], "seebeck_coefficient_microvolt_per_K": {"300 K": [524, 328, 150, 51], "600 K": [628, 430, 241, 100], "900 K": [695, 497, 304, 141]}, "seebeck_coefficient_with_scattering_by_density_of_states_microvolt_per_K": {"300 K": [463, 269, 101, 21], "600 K": [559, 362, 175, 48], "900 K": [619, 421, 229, 77]}, "seebeck_coefficient_by_axis_microvolt_per_K": {"a": {"300 K": [524, 328, 150, 52], "600 K": [628, 431, 241, 100], "900 K": [695, 497, 304, 141]}, "c": {"300 K": [524, 328, 150, 50], "600 K": [628, 430, 241, 100], "900 K": [695, 497, 304, 142]}}, "conductivity_over_relaxation_time_1e18_per_ohm_m_s": {"300 K": [0.034, 0.34, 3.3, 27], "600 K": [0.031, 0.31, 3.0, 27], "900 K": [0.029, 0.29, 2.9, 26]}, "conductivity_over_relaxation_time_by_axis_1e18_per_ohm_m_s": {"a": {"300 K": [0.034, 0.34, 3.3, 28], "600 K": [0.031, 0.31, 3.0, 27], "900 K": [0.029, 0.29, 2.9, 26]}, "c": {"300 K": [0.034, 0.34, 3.3, 27], "600 K": [0.031, 0.31, 3.0, 27], "900 K": [0.029, 0.29, 2.9, 26]}}, "fermi_level_below_the_valence_band_top_eV": {"300 K": [-0.09, -0.03, 0.05, 0.23], "600 K": [-0.24, -0.12, 0.01, 0.22], "900 K": [-0.42, -0.24, -0.05, 0.2]}, "conductivity_mass_in_electron_masses": {"300 K": [0.82, 0.83, 0.86, 1.0], "600 K": [0.9, 0.9, 0.92, 1.0], "900 K": [0.97, 0.97, 0.98, 1.1]}, "seebeck_mass_in_electron_masses": {"300 K": [1.3, 1.3, 1.3, 1.7], "600 K": [1.4, 1.4, 1.5, 1.8], "900 K": [1.6, 1.6, 1.6, 1.9]}, "highest_power_factor_over_relaxation_time_1e10_W_per_m_K2_s": {"300 K": 7.6, "600 K": 27, "900 K": 53}, "doping_at_that_power_factor_per_cm3": {"300 K": 2e+20, "600 K": 1e+21, "900 K": 1e+21}, "seebeck_coefficient_at_that_power_factor_microvolt_per_K": {"300 K": 120, "600 K": 100, "900 K": 141}, "gap_of_these_bands_eV": 2.06}, "ground_state": {"method": "r²SCAN", "program": "dft", "energy_above_hull_meV_per_atom": 11, "magnetic_order": "none"}, "notes_on_the_results": {"notes": ["The bands have a gap of 2.06 eV, against a gap of 2.18 eV without spin–orbit coupling.", "Within 0.3 eV of their top, the valence bands have maxima at Γ (one valley, shared by 2 bands).", "The highest power factor is sought among the dopings of 10¹⁷ to 10²¹ per cm³ that give the coefficient the carriers' own sign, and leave the Fermi level within 0.5 eV of the gap. At 600 and 900 K it is still rising at one of those limits."], "on_the_method": {"known_error": "In our only tests with gaps over 1 eV in r²SCAN, on three oxides and TiCoSb, whose gaps reach 2.2 eV, it fell short of all 14 measured coefficients, typically by a third."}}, "run_times": {"this_property": ["r²SCAN+SOC single point with band energies, 3 runs (8 atoms, 75 k-points): from 15 s (bands at 27 k-points) to 24 s (bands at 70 k-points) on 16 vCPUs (AMD EPYC), summing to 54 s.", "r²SCAN+SOC single point with band energies (8 atoms, 75 k-points, bands at 12 k-points): 29 s on 4 vCPUs (AMD EPYC).", "BoltzTraP2, band interpolation and Boltzmann transport (8 atoms, 14 bands, 108 irreducible k-points): 12 s on 4 vCPUs (AMD EPYC).", "BoltzTraP2, band interpolation and search for valleys (8 atoms, 14 bands, 108 irreducible k-points): 8 s on 4 vCPUs (AMD EPYC).", "Together these used 18 vCPU-minutes."]}}